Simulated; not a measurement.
{"formula": "Cs2SO4", "space_group": "Pnma", "property": "relaxed structure and ground state", "method": {"name": "PBE0", "program": "dft", "in_general": "The crystal is relaxed with density functional theory in a plane-wave PAW code, using PBE0, a hybrid functional with a quarter of exact exchange, with spin. DFT starts from a learned potential's guess (PET-MAD or PET-OMat) where that lies near the starting structure, and from the starting structure too where the guess goes far. A few collinear magnetic orders are tried wherever a moment survives, and the relaxation keeps the starting symmetry unless such an order lowers it. All this is at 0 K, for perfectly ordered crystals, without zero-point energy, spin–orbit coupling, a Hubbard U or long-range dispersion forces. Here r²SCAN relaxes each crystal first and searches its magnetic orders. PBE0 then relaxes it again on a coarser k-mesh, and its energy is corrected to the usual mesh by the change that r²SCAN shows between the two. In HSE06, where we tested it, that leaves an error of about 2 meV per atom in an insulator, and up to 20 in a metal. Where both functionals give a crystal no moments and a gap of over 0.15 eV, and r²SCAN shows that the coarser mesh displaces its structure, that is corrected in the same way."}, "values": {"volume_Å3_per_atom": 20.85, "density_g_per_cm3": 4.12, "formation_energy_eV_per_atom": -1.945, "band_gap_eV": 7.6, "least_direct_gap_eV": 7.61, "magnetic_order": "none"}, "structure": {"cell": {"a": 8.384, "b": 6.289, "c": 11.073}, "sites": [["Cs", "4c", 0.0091, 0.25, 0.1971], ["Cs", "4c", 0.3284, 0.25, 0.91], ["S", "4c", 0.2611, 0.25, 0.5832], ["O", "4c", 0.2048, 0.25, 0.4561], ["O", "4c", 0.4369, 0.25, 0.5872], ["O", "8d", 0.199, 0.0577, 0.6446]], "relaxed_in": "PBE0", "starting_structure": "a measured one from the Crystallography Open Database", "before_relaxation": {"space_group": "Pnma", "cell": {"a": 8.239, "b": 6.256, "c": 10.937}, "sites": [["Cs", "4c", 0.0112, 0.25, 0.2015], ["Cs", "4c", 0.323, 0.25, 0.9094], ["S", "4c", 0.2594, 0.25, 0.5827], ["O", "4c", 0.2023, 0.25, 0.4546], ["O", "4c", 0.4374, 0.25, 0.5867], ["O", "8d", 0.1961, 0.0576, 0.6446]]}}, "measured": ["Measured at an unlisted temperature: a = 8.239 Å, b = 6.256 Å and c = 10.937 Å (Weber et al., Journal of Physics: Condensed Matter 1, 8543, 1989; COD 1530987). The relaxed volume is 3.6% larger. In the measured cell, the relaxed fractional coordinates put every atom within 0.06 Å of its measured place."], "notes_on_the_results": {"notes": ["Relaxed Cs₂SO₄: space group Pnma, 28 atoms in the primitive cell, 20.85 Å³ per atom, 4.12 g/cm³", "Neighbours: Cs1 has 9 O at 3.06 to 3.40 Å. Cs2 has 11 O at 3.20 to 3.69 Å [2 more O at 4.32 Å]. S has 4 O (1 at 1.47 and 3 at 1.48 Å). O1 has 1 S at 1.48 Å and 5 Cs at 3.06 to 3.49 Å. O2 has 1 S at 1.47 Å and 5 Cs at 3.21 to 3.69 Å. O3 has 1 S at 1.48 Å and 5 Cs at 3.14 to 3.39 Å. The shortest Cs–S distance is 3.63 Å.", "Formation energy: −1.945 eV per atom, from bcc Cs (space group Im-3m), orthorhombic S₈ (space group Fddd) and O₂ molecules.", "Magnetism: no moments.", "r²SCAN had relaxed the crystal to 20.29 Å³ per atom.", "Band gap (PBE0): 7.60 eV, indirect, from a point near k = (0, 0.27, 0) to Γ. At their nearest, the two edges' k-points lie 0.27 Å⁻¹ apart. The least direct gap is 7.61 eV, at Γ. On this structure r²SCAN's gap is 5.87 eV, and direct. Here k is in the reciprocal axes of the conventional cell."]}, "run_times": {"this_calculation": ["r²SCAN single point, 2 runs (28 atoms): 11 s (8 k-points) and 94 s (24 k-points, spin-polarised) on 4 vCPUs (AMD EPYC).", "r²SCAN single point, 2 runs (28 atoms, 72 k-points): 8 to 9 s each on 16 vCPUs (AMD EPYC).", "r²SCAN relaxation (28 atoms, 24 k-points, 6 steps): 39 s on 16 vCPUs (AMD EPYC).", "PBE0 relaxation (28 atoms, 8 k-points, 6 steps): 4.1 min on 16 vCPUs (AMD EPYC).", "r²SCAN single point with band energies, 2 runs (28 atoms, 16 k-points): 9 s (bands at 11 k-points) and 16 s (bands at 55 k-points) on 16 vCPUs (AMD EPYC).", "PBE0 single point with band energies (28 atoms, 12 k-points, bands at 1 k-point): 80 s on 16 vCPUs (AMD EPYC).", "Together these used 1.9 vCPU-hours."]}}